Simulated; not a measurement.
{"formula": "GeSi", "crystal": "ordered SiGe", "space_group": "F-43m", "property": "how much a point defect lowers the lattice thermal conductivity", "of": {"defect": "Ca on Si's site", "site": "4c (0.25, 0.25, 0.25)", "charge": 0, "unpaired_electrons": 0, "guest's_distance_from_that_site_in_r²SCAN_Å": 0.89, "masses_amu": {"Ca": 40.1, "Si": 28.1}, "1e20_per_cm3_as_percent_of_the_atoms": 0.21}, "series": ["Defects on Si's site in ordered SiGe, at a charge of 0, as scatterers of heat", "Ca on Si's site in ordered SiGe, at each charge, as a scatterer of heat", "Ca on Si's site in different crystals, at a charge of 0, as a scatterer of heat"], "method": {"programs": "VASP 6.6.1 for the forces, phono3py 4.13 for three-phonon scattering and the Boltzmann equation, FourPhonon 1.3 for four-phonon scattering, and our own scripts for the sum over the three lowest branches, isotope scattering (by Tamura's formula), relaxations, force constants and T-matrix", "steps": ["The defect's spin and starting structure were taken from a separate search of ours in VASP, among several structures. By that search's energies in r²SCAN, set against HSE06's band edges, this is its stable charge for Fermi levels from 0.24 to 0.54 eV above the valence-band top, in a gap of 1.09 eV.", "It was relaxed in r²SCAN in supercells of 64 and 216 sites, and from r²SCAN's structure in HSE06 and in PBEsol in 64, each at that method's own lattice constants. Since one k-point can distort a defect in the small supercell, r²SCAN relaxed it there with 4 symmetric ones, and the force that one alone then leaves was taken out of the other two methods' relaxations. Its distances and stretching constants are given for the large supercell in r²SCAN, and for the small one in the other two.", "In each of those, force constants were calculated for the guest and its first neighbours, and for any far-moved or spin-bearing atoms and their neighbours, by moves of ±0.02 Å, with symmetry used for equivalent atoms. In r²SCAN's small supercell that was done for the nearest 19 atoms, out to about the second neighbours, and every method takes the outer ones' part from there. HSE06 and PBEsol take the change from the small supercell to the large one from r²SCAN. Further out, to about 11 Å, the change in the force constants comes from the defect's strain and the pure crystal's third-order constants.", "Each phonon's rate of scattering is the T-matrix's, which holds to all orders for one defect in an endless crystal (after Mingo and others, 2010). It's averaged over the defect's orientations, multiplied by the concentration, and added to the phonon's other rates. A rate that is given for a frequency is a weighted mean over the phonons within about 12% of it, each scaled to it as the fourth power (or within about 20% and as the square, for the pure crystal's). So near a sharp resonance it can be far from the rate at that very frequency. Mass and bonds interfere, so their separate parts don't add up to the whole. A resonance here is a frequency at which one scattering channel's phase shift rises through an odd multiple of π/2, where that channel scatters as strongly as it can. It may be sharp or very broad, and is counted only if the shift goes on by at least 0.1π before it falls back. The shifts are found with the crystal's spectrum smoothed over about 0.2% of its highest frequency, so a resonance that needs a sharper feature of that spectrum, such as a flat band's edge, isn't counted. In 200 tests on coarser grids of frequencies and wavevectors, 96% gave the same result within 3%. In the others the lowest resonance moved by up to 60%, or was found on only one grid.", "The pure crystal was relaxed in each method, at 0 K and with no thermal expansion. HSE06's was relaxed in r²SCAN with the hybrid's change in the forces and stress added, as found in a supercell of 64 atoms.", "Its harmonic force constants come from moving each atom by ±0.02 Å, in r²SCAN in a supercell of 216 atoms. HSE06's and PBEsol's are those, plus the method's own difference from r²SCAN in 64 atoms. Each supercell has one k-point, away from Γ, and a cutoff of 420 eV. The host's Ge has its d shell in the PAW core. The dipoles' long-range part has VASP's Born charges in PBEsol, and the electronic permittivity in r²SCAN from our DFT code.", "Its third- and fourth-order constants were fitted to the forces in small, randomly shaken supercells, in r²SCAN and in PBEsol. HSE06 has no fit of its own. It takes r²SCAN's, with the third order multiplied by 1.01, the ratio of the two methods' cubic forces in one shaken supercell.", "The conductivity is the lattice's alone, with three-phonon, four-phonon and natural isotope scattering, and is a mean over directions unless one is named. Relaxation times were summed over a mesh of 29,791 wavevectors, except in the three lowest branches, which our own script summed over 6,000 distinct ones that crowd towards Γ. There the three- and four-phonon rates are interpolated, with the three-phonon ones near Γ calculated on meshes two and four times as fine. For longer waves than were calculated, both are taken to fall as the square of the frequency. What the full solution of the Boltzmann equation adds to the relaxation times' result was taken from a mesh of 9,261 wavevectors, and the tunnelling between branches was added."], "known_error": "This method missed our pass mark against measurements at 300 K. For 11 impurities that give few free carriers, r²SCAN's added thermal resistivity is typically off by a factor of 1.6, either way, where the mark was 1.5. The worst three are off by 2.5 to 3, and the conductivity itself typically by 22%. Of 21 pairs of their samples that differ clearly, 15 are in the right order. A twelfth impurity gave no result. The change in the force constants is cut off beyond the nearest atoms, in every method alike. Against r²SCAN's own forces for a frozen sound wave, on ten dopants, that put the bonds' part of the scattering off by about 10% in the middle of the acoustic band, and by a typical factor of 1.5 (2.7 at worst) at the lowest frequencies tested, either way. Against published calculations of 12 defects, r²SCAN's added resistivity is within 40% for nine. For three shallow dopants it's about two to four times smaller than theirs, which we haven't explained."}, "results": {"r²SCAN": {"mean_conductivity_at_300_K_W_per_m_K": {"pure": 128, "1e17 per cm³": 126, "1e18 per cm³": 115, "1e19 per cm³": 75.1, "1e20 per cm³": 31.0, "1e21 per cm³": 11.6}, "defects_per_cm3_that_lower_it_by": {"a tenth": 9.5e+17, "half": 1.7e+19}, "with_1e20_defects_per_cm3": {"fall_at_300_K_percent": 76, "added_thermal_resistivity_at_300_K_m_K_per_kW": 24, "conductivity_at_300_K_with_part_of_the_scattering_W_per_m_K": {"the change of mass alone": 123, "the change of the bonds alone": 31.7}, "other_conductivities_W_per_m_K": {"at 200 K": {"pure": 194, "with_defects": 43.2}, "at 400 K": {"pure": 95.0, "with_defects": 25.5}, "at 600 K": {"pure": 61.1, "with_defects": 19.7}, "with boundaries that limit free paths to 20 nm, at 300 K": {"pure": 10.5, "with_defects": 6.43}, "with boundaries that limit free paths to 100 nm, at 300 K": {"pure": 29.5, "with_defects": 11.1}, "with boundaries that limit free paths to 1000 nm, at 300 K": {"pure": 73.1, "with_defects": 16.5}}, "below_which_half_of_the_heat_is_carried_by_relaxation_times_at_300_K": {"frequency_THz": {"pure": 2.1}, "free_path_nm": {"pure": 780}}, "mean_scattering_rates_of_phonons_at_300_K_per_ns": {"0.5 THz": {"by_the_defects": 0.098, "by_their_mass_alone": 0.00026, "by_their_bonds_alone": 0.097, "in_the_pure_crystal": 0.74}, "1 THz": {"by_the_defects": 4.1, "by_their_mass_alone": 0.0045, "by_their_bonds_alone": 2.8, "in_the_pure_crystal": 1.9}, "1.5 THz": {"by_the_defects": 15, "by_their_mass_alone": 0.027, "by_their_bonds_alone": 13, "in_the_pure_crystal": 2.6}, "2 THz": {"by_the_defects": 130, "by_their_mass_alone": 0.12, "by_their_bonds_alone": 140, "in_the_pure_crystal": 4.0}, "3 THz": {"by_the_defects": 140, "by_their_mass_alone": 1.5, "by_their_bonds_alone": 140, "in_the_pure_crystal": 22}, "4 THz": {"by_the_defects": 120, "by_their_mass_alone": 1.2, "by_their_bonds_alone": 120, "in_the_pure_crystal": 33}}}, "lowest_resonance": {"frequency_THz": 1.2}, "the_guest's_neighbours": [{"to": "2 Ge", "distance_Å": 2.75, "stretching_constant_eV_per_Å2": 4.7}, {"to": "2 Ge", "distance_Å": 2.87, "stretching_constant_eV_per_Å2": 3.9}], "Si's_neighbours_in_the_pure_crystal": [{"to": "4 Ge", "distance_Å": 2.4, "stretching_constant_eV_per_Å2": 7.3}], "principal_stiffnesses_against_moving_that_atom_alone_eV_per_Å2": {"Ca": [3.4, 5.1, 9.8], "Si in the pure crystal": [13.1, 13.1, 13.1]}}, "HSE06": {"no_result": "Relaxed in HSE06 with one k-point, an atom moved 0.57 Å from its place in r²SCAN. But with the effect of 4 symmetric k-points added, as found in r²SCAN, the structure that it reached lies 0.132 eV above its unrelaxed start. So that move is probably false, and no values are given."}, "PBEsol": {"no_result": "Relaxed in PBEsol with one k-point, it left r²SCAN's structure, so it was relaxed again with 4 symmetric ones. Relaxed in PBEsol, in the small supercell with 4 symmetric k-points, its highest filled level reaches the lowest empty one of that spin. Its vibrations would then mix those levels, which force constants don't describe."}}, "agreement": "Fewer than two methods gave a result, so there's nothing to compare.", "structure": {"host": {"cell_in_Å": {"r²SCAN": {"a": 5.553}, "HSE06": {"a": 5.546}, "PBEsol": {"a": 5.56}}, "sites_in_r²SCAN": [["Ge", "4a", 0.0, 0.0, 0.0], ["Si", "4c", 0.25, 0.25, 0.25]], "starting_structure": "a calculated one from the Materials Project"}, "the_guest's_place_in_r²SCAN_as_fractions_of_the_cell": [0.25, 0.41, 0.25], "nearby_atoms_in_r²SCAN_in_Å_from_the_guest_with_x_along_a_and_y_in_the_plane_of_a_and_b": [["Ca", 0.0, 0.0, 0.0], ["Ge", 1.85, 0.84, -1.85], ["Ge", -1.85, 0.84, 1.85], ["Ge", -1.31, -2.18, -1.32], ["Ge", 1.32, -2.18, 1.31], ["Si", 2.85, 1.92, 0.0], ["Si", 0.0, 1.92, -2.85], ["Si", -2.85, 1.92, 0.0], ["Si", 0.0, 1.92, 2.85], ["Ge", -1.37, 3.27, -1.38], ["Ge", 1.38, 3.27, 1.37], ["Si", -2.77, -0.96, -2.77], ["Si", 2.77, -0.96, 2.77], ["Si", 2.87, -0.98, -2.87], ["Si", -2.87, -0.98, 2.87]]}, "notes": {"on all the methods": ["These values are for this defect alone, spread at random, with no clusters or precipitates. The higher concentrations may be far more than the crystal can dissolve.", "In r²SCAN the guest has moved 0.9 Å off the site of the Si that it replaces, so it isn't a plain substitution.", "Spin–orbit coupling is left out.", "In r²SCAN, the added resistivity at 1e20 per cm³ changes by 1.9% without the finest mesh of wavevectors, by relaxation times, and by 0.21% if the second neighbours' own force constants come from the strain alone.", "The real material's atoms are disordered, which scatters phonons strongly. This ordered model conducts much better, so a defect lowers its conductivity by a larger share.", "The pure crystal's own force constants and scattering rates were calculated once beforehand, in 105 core-hours, which the runs below leave out."], "on r²SCAN": ["An atom beside the defect is held so loosely that it would move by 0.18 Å (root mean square) along its softest direction at 300 K, against 0.08 Å in the pure crystal. Harmonic force constants describe that poorly, so these values are rough.", "Its highest filled level lies only 0.25 eV below the lowest empty one of that spin. The force constants are sensitive to that gap, and phonons may also scatter by exciting the electrons, which is left out.", "Left free, it lost some of the symmetry of r²SCAN's structure in the small supercell, but gained only 4 meV by that. The single k-point lacks that symmetry too and is the likely cause, so it was relaxed again with the symmetry held, and that is the structure used."]}, "run_times": ["r²SCAN relaxation in VASP, 6 runs (64 to 216 atoms): 106 to 2,680 s each on 32 vCPUs (AMD EPYC).", "r²SCAN relaxation in VASP, 2 runs (64 atoms): 60 to 61 s each on 16 vCPUs (AMD EPYC).", "r²SCAN force constants in VASP, 2 runs (64 atoms): 1,296 to 3,382 s each on 16 vCPUs (AMD EPYC).", "the change in the force constants, and the supercell's stability, 6 runs: 1 to 3 s each on 4 vCPUs (AMD EPYC).", "r²SCAN force constants in VASP, 11 runs (216 atoms): 877 to 3,814 s each on 32 vCPUs (AMD EPYC, Intel Xeon).", "the T-matrix, and the Boltzmann equation in phono3py, 2 runs: 287 to 295 s each on 16 vCPUs (Intel Xeon).", "the scattering's phase shifts, for any resonances, 2 runs: 81 to 109 s each on 16 vCPUs (AMD EPYC).", "HSE06 relaxation in VASP, 4 runs (64 atoms): 173 to 1,537 s each on 16 vCPUs (AMD EPYC, Intel Xeon).", "HSE06 force constants in VASP, 3 runs (64 atoms): 560 to 1,871 s each on 16 vCPUs (AMD EPYC).", "PBEsol relaxation in VASP, 2 runs (64 atoms): 83 to 279 s each on 16 vCPUs (AMD EPYC, Intel Xeon).", "PBEsol force constants in VASP (64 atoms): 676 s on 16 vCPUs (AMD EPYC).", "PBEsol relaxation in VASP, 2 runs (64 atoms): 132 to 216 s each on 32 vCPUs (AMD EPYC)."]}